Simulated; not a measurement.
{"formula": "YNbPd2Sn2", "space_group": "Pmn2_1", "property": "Seebeck coefficient against doping and temperature", "of": {"carriers": "electrons"}, "method": {"name": "Boltzmann equation at a constant relaxation time, on r²SCAN's bands with spin–orbit coupling", "program": "The DFT code and BoltzTraP2 26.3.1", "known_error": "In our tests on 18 doped crystals with gaps under 1 eV in r²SCAN, it missed 76 measured coefficients by 24 μV/K in the median, and nine in ten by under 100. Our checks add no k-points between the lines that a note describes, so a value can occasionally be off by several times what they show, above all where many bands cross near an edge, as in a supercell."}, "notes": ["In an intermetallic compound of a transition metal, HSE06 can make the gap far too wide.", "The undoped values hang on the gap, and the coefficient above all on the assumption that electrons and holes have the same relaxation time. At 300 K they hold only for a perfect crystal, since a real one's defects can outnumber so few carriers.", "Each mass is that of one parabolic band with as many electrons and the same conductivity or Seebeck coefficient. Those are of the electrons alone, and count the undoped crystal's own among them.", "The values without an axis are for grains of all orientations side by side.", "While one sign of carrier conducts, the coefficient depends on how the relaxation time changes with energy, and not on its length. The second set of values has scattering in proportion to the density of states, which in doped crystals missed measurements by more, nearly always falling short, and sometimes had the wrong sign.", "The highest power factor is sought among the dopings of 10¹⁷ to 10²¹ per cm³ that give the coefficient the carriers' own sign, and leave the Fermi level within 0.5 eV of the gap.", "Doping only moves the Fermi level in the static crystal's bands, which is crude at 10²¹ per cm³. Phonon drag and polarons are left out, and whether the crystal can be so doped or so heated isn't calculated.", "The remaining notes are on the crystal's structure and ground state.", "In an intermetallic compound, boride, carbide or silicide of a transition metal, the gap in r²SCAN can be too wide as well as too narrow."], "caution": "Some of these results are doubtful; see the notes after them.", "structure": {"cell": {"a": 4.498, "b": 9.052, "c": 6.425}, "sites": [["Y", "2a", 0, 0.1219, 0], ["Nb", "2a", 0, 0.6238, 0.0054], ["Pd", "2a", 0, 0.3886, 0.2633], ["Pd", "2a", 0, 0.8554, 0.2385], ["Sn", "2a", 0, 0.1334, 0.4929], ["Sn", "2a", 0, 0.6206, 0.5158]], "relaxed_in": "r²SCAN", "starting_structure": "a calculated one from the Open Quantum Materials Database"}, "values": {"net_doping_per_cm3": [1e+18, 1e+19, 1e+20, 1e+21], "seebeck_coefficient_microvolt_per_K": {"300 K": [-534, -340, -165, -52], "600 K": [-180, -401, -254, -101], "900 K": [-75, -145, -284, -139]}, "seebeck_coefficient_with_scattering_by_density_of_states_microvolt_per_K": {"300 K": [-447, -255, -101, -20], "600 K": [-215, -334, -178, -45], "900 K": [-123, -167, -216, -73]}, "seebeck_coefficient_by_axis_microvolt_per_K": {"a": {"300 K": [-545, -350, -172, -60], "600 K": [-146, -407, -266, -111], "900 K": [-32, -109, -290, -146]}, "b": {"300 K": [-520, -326, -150, -42], "600 K": [-21, -351, -232, -95], "900 K": [26, -45, -254, -134]}, "c": {"300 K": [-533, -339, -165, -49], "600 K": [-271, -412, -252, -96], "900 K": [-152, -210, -288, -135]}}, "conductivity_over_relaxation_time_1e18_per_ohm_m_s": {"300 K": [0.033, 0.33, 3.2, 24], "600 K": [0.12, 0.31, 2.8, 23], "900 K": [0.88, 0.94, 2.6, 20]}, "conductivity_over_relaxation_time_by_axis_1e18_per_ohm_m_s": {"a": {"300 K": [0.03, 0.3, 3.0, 27], "600 K": [0.13, 0.31, 2.8, 25], "900 K": [1.0, 1.1, 2.8, 23]}, "b": {"300 K": [0.018, 0.17, 1.6, 8.3], "600 K": [0.072, 0.15, 1.2, 8.1], "900 K": [0.46, 0.47, 1.1, 7.6]}, "c": {"300 K": [0.052, 0.52, 4.9, 37], "600 K": [0.17, 0.48, 4.3, 34], "900 K": [1.2, 1.3, 3.9, 31]}}, "undoped_seebeck_coefficient_microvolt_per_K": {"300 K": -98, "600 K": -86, "900 K": -67}, "undoped_seebeck_coefficient_with_scattering_by_density_of_states_microvolt_per_K": {"300 K": -191, "600 K": -147, "900 K": -118}, "undoped_seebeck_coefficient_by_axis_microvolt_per_K": {"a": {"300 K": -145, "600 K": -45, "900 K": -23}, "b": {"300 K": 247, "600 K": 76, "900 K": 34}, "c": {"300 K": -282, "600 K": -192, "900 K": -145}}, "undoped_conductivity_over_relaxation_time_1e18_per_ohm_m_s": {"300 K": 0.0006, "600 K": 0.12, "900 K": 0.88}, "undoped_conductivity_over_relaxation_time_by_axis_1e18_per_ohm_m_s": {"a": {"300 K": 0.00051, "600 K": 0.12, "900 K": 1.0}, "b": {"300 K": 0.00049, "600 K": 0.072, "900 K": 0.46}, "c": {"300 K": 0.00079, "600 K": 0.16, "900 K": 1.2}}, "undoped_carriers_of_each_sign_per_cm3": {"300 K": 1e+16, "600 K": 2.4e+18, "900 K": 2.1e+19}, "fermi_level_above_the_conduction_band_bottom_eV": {"300 K": [-0.09, -0.03, 0.05, 0.21], "600 K": [-0.19, -0.12, 0.0, 0.19], "900 K": [-0.19, -0.18, -0.06, 0.16]}, "conductivity_mass_in_electron_masses": {"300 K": [0.85, 0.85, 0.88, 1.2], "600 K": [0.98, 0.98, 1.0, 1.2], "900 K": [1.1, 1.1, 1.2, 1.4]}, "seebeck_mass_in_electron_masses": {"300 K": [1.4, 1.4, 1.5, 1.8], "600 K": [1.6, 1.6, 1.6, 1.8], "900 K": [1.7, 1.7, 1.7, 1.8]}, "highest_power_factor_over_relaxation_time_1e10_W_per_m_K2_s": {"300 K": 9.1, "600 K": 25, "900 K": 40}, "doping_at_that_power_factor_per_cm3": {"300 K": 2e+20, "600 K": 5e+20, "900 K": 8e+20}, "seebeck_coefficient_at_that_power_factor_microvolt_per_K": {"300 K": -124, "600 K": -140, "900 K": -152}, "gap_of_these_bands_eV": 0.42}, "ground_state": {"method": "r²SCAN", "program": "dft", "energy_above_hull_meV_per_atom": 30, "magnetic_order": "none"}, "notes_on_the_results": {"notes": ["The undoped crystal's own electrons and holes change the coefficient by 10 μV/K or more up to 10¹⁹ per cm³ at 600 K and up to 10²⁰ at 900 K, and the second set's often at heavier doping and lower temperature too. Those values hang on the gap, and on giving electrons and holes the same relaxation time. HSE06 gives these bands a gap of 0.54 eV.", "The bands have a gap of 0.42 eV, against a gap of 0.45 eV without spin–orbit coupling.", "Within 0.3 eV of their bottom, the conduction bands have minima at the zone-boundary point k = (0.5, 0, 0) (one valley), at the zone-boundary point k = (0.5, 0, 0) (one valley, 0.03 eV higher) and at Γ (one valley, 0.16 eV higher). Here k is in the reciprocal axes of the conventional cell. Valleys with a barrier of under 15 meV between them count as one. Where two bands cross, the interpolation can make the crossing look like a valley.", "The sums count the calculated bands' states within 1.2 eV of the band edges, with BoltzTraP2's limit on the Fermi function's argument (fd._FD_XMAX) set to 60. For the second set, our script finds the mean squared velocity at each energy in bins of 0.005 meV, on up to eight randomly shifted k-meshes.", "BoltzTraP2 interpolated the bands from 756 k-points that symmetry leaves distinct, and misses further points near the edges by about 1 meV. The crystal's lattice planes lie up to 9.1 Å apart, so each k-point near a band edge was put on a line of 16 across the zone, at right angles to those planes. As a check, the sums were repeated with lines of half as many, and with a Fourier series that is smoother from one line to the next, each time with other random shifts. That changes the given tables of Seebeck coefficients and conductivities by 4% or less, with a coefficient's size taken as at least 86 μV/K and at most 500."]}, "run_times": {"this_property": ["r²SCAN+SOC single point with band energies, 3 runs (12 atoms, 80 k-points): from 59 s (bands at 112 k-points) to 1.7 min (bands at 68 k-points) on 16 vCPUs, summing to 4.3 min.", "r²SCAN+SOC single point with band energies, 3 runs (12 atoms, 80 k-points, bands at 194 k-points): 2.5 to 3.3 min each on 16 vCPUs (Intel Xeon), summing to 9.2 min.", "BoltzTraP2, band interpolation and Boltzmann transport, 3 runs (12 atoms, 30 bands): from 29 s to 36 s (both of those: 756 irreducible k-points) on 4 vCPUs (AMD EPYC), summing to 97 s.", "BoltzTraP2, band interpolation and search for valleys (12 atoms, 30 bands, 180 irreducible k-points): 3 s on 4 vCPUs (Intel Xeon).", "Together these used 3.7 vCPU-hours."]}}